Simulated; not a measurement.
{"formula": "Hf2SnC", "space_group": "R-3m", "property": "Mössbauer parameters", "of": {"nucleus": "119Sn"}, "method": {"name": "r²SCAN", "program": "dft", "known_error": "In our tests its isomer shifts missed 27 measured ones by 0.12 mm/s on average, and its splittings were typically a quarter off, and too large for tin(II)."}, "notes": ["The parameters are for atoms at rest. Velocities are for the γ ray of 23.87 keV. The splitting has the sign of eQVzz, for the excited level's tabulated quadrupole moment Q of −132 mb (Stone, IAEA, INDC(NDS)-0833, 2021).", "The isomer shift is against CaSnO₃ or SnO₂, from the density at the nucleus by a straight line that is fitted to the measured shifts of 27 sites. How well it ranks similar crystals hasn't been tested.", "Spin–orbit coupling is left out, which can move the gradients at and beside Hf and Sn. In our tests it moved some heavy elements' by next to nothing, and Bi's in Bi₂Se₃ by over half."], "caution": "The crystal's structure or ground state is in some doubt; see the notes after the results.", "structure": {"cell": {"a": 3.35, "c": 21.649}, "sites": [["Hf", "6c", 0, 0, 0.222], ["Sn", "3a", 0, 0, 0], ["C", "3b", 0, 0, 0.5]], "relaxed_in": "r²SCAN", "starting_structure": "a calculated one from the Alexandria database"}, "values": {"sites": {"Sn": {"isomer_shift_mm_per_s": 2.02, "quadrupole_splitting_mm_per_s": 2.46, "Vzz_1e21_V_per_m2": -29.7, "asymmetry": 0, "Vzz_axis": "along c"}}}, "ground_state": {"method": "r²SCAN", "program": "dft", "energy_above_hull_meV_per_atom": 65, "magnetic_order": "none"}, "notes_on_the_results": {"notes": ["By Löwdin's projections, Sn's valence shell holds 1.41 s and 2.88 p electrons, of which the p orbital along the axis of Vzz holds 1.22 electrons, and the two across it 0.83 each on average. These counts move charge from anions to cations, so they compare only between sites with like neighbours, and to about 0.03 electron. In our tests such counts followed large changes of a gradient, but not always those of about 10%. In a few test crystals an s electron was worth about +3.6 mm/s of shift, and a p electron −0.4.", "The remaining notes are on the crystal's structure and ground state.", "The crystal lies 65 meV per atom above another structure of this formula, one from the Materials Project in space group P6_3/mmc."]}, "run_times": {"this_property": ["r²SCAN single point with electric field gradients (4 atoms, 17,150 k-points): 30 s on 16 vCPUs (Intel Xeon).", "r²SCAN single point with electric field gradients (4 atoms, 6,250 k-points): 64 s on 4 vCPUs (Intel Xeon).", "r²SCAN single point (4 atoms, 3,200 k-points): 33 s on 4 vCPUs (Intel Xeon).", "Together these used 14 vCPU-minutes."]}}